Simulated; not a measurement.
{"formula": "CuMgF6", "space_group": "R-3", "property": "altermagnetism and spin splitting", "method": {"name": "r²SCAN", "program": "dft", "known_error": "Its classing of a given order agreed with a second analysis for all 137 antiferromagnets in our tests, so it is as sure as the calculated order and structure."}, "notes": ["These values belong to the calculated collinear order, which may well not be the real one, and another order would have others.", "The remaining notes are on the crystal's structure and ground state.", "r²SCAN can choose the wrong magnetic order, or give one to a crystal that really has none."], "caution": "The crystal's structure or ground state is in some doubt; see the notes after the results.", "structure": {"cell": {"a": 4.874, "c": 13.169}, "sites": [["Cu", "3a", 0, 0, 0], ["Mg", "3b", 0, 0, 0.5], ["F", "18f", 0.0201, 0.3714, 0.7469]], "relaxed_in": "r²SCAN", "starting_structure": "a calculated one from the Alexandria database"}, "values": {"is_altermagnet": false, "largest_spin_moment_within_a_sphere_μB": 0.6}, "ground_state": {"method": "r²SCAN", "program": "dft", "energy_above_hull_meV_per_atom": 86, "magnetic_order": "antiferromagnetic"}, "notes_on_the_results": {"notes": ["In the calculated order, spins are opposed in 2/3 of the Cu–Cu pairs at 4.87 Å and in 2/3 at 5.21 Å. The real crystal's pattern can be another.", "It isn't an altermagnet, since a translation takes one spin's atoms to the other's, which makes the two spins' bands the same at every k-point. None of the orders that were searched is one.", "The remaining notes are on the crystal's structure and ground state.", "A distortion to a lower symmetry strains the crystal by up to 3.0% and shifts atoms by up to 0.04 Å, which is averaged out in the structure that is given.", "Without a U, the gap in r²SCAN of a compound with moments on an open d shell can be several times too narrow."]}}